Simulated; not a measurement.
{"fragment": "CH2CO", "formula": "C2H2O", "face": "Ir(111)", "about": "Part of a network of reactions for the thermal atomic layer deposition of Ir on itself. The slab was cut from the crystal at rev-vdW-DF2's lattice (a = 3.859 Å), and is 11.1 Å thick, with its lowest 67% of atoms held. In rev-vdW-DF2's tests of this slab with Cl, CO and an adatom, a finer k-mesh than the energies' moved an energy of adsorption by up to 0.02 eV (1.0%), a wider cell (where the site was the same) by 0.05 eV (2.3%), and more held layers by 0.06 eV (2.9%), where the percentages are of those energies' mean size.", "method": "Plane-wave PAW DFT. rev-vdW-DF2 made the structures and vibrations, from starts that learned potentials proposed, and r²SCAN+rVV10, optB88-vdW and RPBE are single points on those structures. optB88-vdW is close kin to rev-vdW-DF2, so their agreement shows little, and RPBE has no dispersion, so it binds large fragments too weakly. A star marks what is adsorbed. Each fragment is alone in its cell on a clean face, where a film that grows is crowded and rough. Energies are electronic, with no zero-point energy unless they say so. The slab is Ir96, with its lowest 64 atoms held, in a cell of 1.03 nm² by 27.5 Å, with a dipole correction. Its k-mesh is 2×2 shifted for structures and 3×3 shifted for energies, which are extrapolated from a Gaussian smearing of 0.2 eV. Each energy had a search for lower electronic states. rev-vdW-DF2's also tested for a magnet, and the other methods have spin only where it found one. Free molecules and solids were relaxed in rev-vdW-DF2 too, in cells and meshes of their own, and each method has one cutoff for them and the slab. Atoms count as bonded within 1.22 times the sum of their covalent radii plus 0.1 Å, and hollows of different stacking aren't told apart. Wavenumbers are with the slab held still, so by the reduced mass the stretch of a bond to one of its atoms is too low, by up to about half where that atom is much the lighter.", "search": "The learned potential PET-MAD relaxed 48 starts, which were made by docking it at random sites. It then tried 32 changes to the lowest. Another learned potential relaxed 96 more starts. DFT relaxed 3 of the proposed structures.", "known_errors": ["Against 9 binding energies of H, O and small molecules on Ru, Rh and Ir, derived from measurements, the mean absolute error was 0.33 eV (29% of the mean size) in rev-vdW-DF2, 0.49 (43%) in r²SCAN+rVV10, 0.33 (29%) in optB88-vdW and 0.29 (25%) in RPBE. In rev-vdW-DF2, all of them were too strong. RPBE's error is mostly that of NH₃ and two alkanes, which it binds too weakly or not at all. In rev-vdW-DF2, 7 differences between them of over 0.2 eV (0.61 on average) were 25% off, and 100% had the right sign. So rev-vdW-DF2 missed our pass mark (0.2 eV and 25%, with differences under 50% off and 85% right in sign). Trends between faces are barely tested. No measured case had a halogen, a precursor or a large ligand, or was on Mo or a compound.", "A random 75 early fragments were searched again, about three times as hard and from another seed. In rev-vdW-DF2 that found a state over 0.1 eV lower (3% of a mean formation energy) in 6 of them, by at most 0.8 eV. The larger ones among them had had about 50 to 65 starts on PET-MAD, where later ones have 112."], "first_starts_that_became_something_else_on_PET-MAD": {"cyclo[CCH2O]*": 1}, "adsorption_energy_eV": {"reaction": "CH2CO(g) → CH2CO*", "rev-vdW-DF2": -1.84, "r²SCAN+rVV10": -2.18, "optB88-vdW": -1.75, "RPBE": -0.87, "range": "1.31 eV, 79% of their mean size (0.43 eV without RPBE)", "signs": "agree"}, "formation_energy_eV": {"reaction": "2 CH4(g) + H2O(g) → CH2CO* + 4 H2(g)", "rev-vdW-DF2": 2.02, "r²SCAN+rVV10": 2.11, "optB88-vdW": 2.03, "RPBE": 3.08, "range": "1.06 eV, 46% of their mean size (0.09 eV without RPBE)", "signs": "agree"}, "desorption": {"about": "Whole, by detailed balance with an ideal gas, assuming that every collision sticks with no barrier, on 15 sites a nm². It may react sooner. The adsorbate's atoms vibrate harmonically on a rigid slab, with imaginary modes and those under 50 cm⁻¹ raised to that, which understates the entropy of what is loosely bound.", "°C": [200, 300, 400], "rev-vdW-DF2_zero_point_change_on_adsorbing_eV": 0.1, "free_energy_of_adsorption_at_10_Pa_eV": {"rev-vdW-DF2": [-0.44, -0.16, 0.12], "r²SCAN+rVV10": [-0.78, -0.5, -0.22], "optB88-vdW": [-0.34, -0.06, 0.22], "RPBE": [0.54, 0.82, 1.1]}, "log10_rate_constant_per_s": {"rev-vdW-DF2": [-0.6, 2.7, 4.9], "r²SCAN+rVV10": [-4.2, -0.3, 2.4], "optB88-vdW": [0.4, 3.5, 5.6], "RPBE": [9.8, 11.3, 12.2], "range": [14.0, 11.6, 9.8], "range_without_RPBE": [4.6, 3.8, 3.2]}}, "in_rev-vdW-DF2": {"bonded": "C to 1 Ir; C to 3 Ir; O to 1 Ir", "bonds_to_the_slab_Å": {"C1–Ir(s)": [2.18], "C4–Ir(s)": [2.06, 2.38, 2.48], "O5–Ir(s)": [2.09]}, "own_bonds_Å": {"C1–H2": 1.09, "C1–H3": 1.1, "C1–C4": 1.45, "C4–O5": 1.3}, "bader_charge_e": -0.45, "bader_charges_e": {"C1": -0.1, "H2": 0.06, "H3": 0.07, "C4": 0.53, "O5": -0.99}, "work_function_eV": {"clean": 5.75, "with_it": 5.51}, "d_band_centre_of_the_bonded_atoms_when_clean_eV": -2.13, "largest_move_of_a_slab_atom_Å": 0.14, "wavenumbers_cm-1": "142 207 253 364 399 473 599 756 936 964 1078 1280 1397 2990 3077", "poses_and_their_eV_above_it_on_the_structures_mesh": [["C to 1 Ir; C to 3 Ir; O to 1 Ir", 0.0], ["C to 1 Ir (×2)", 0.08], ["C to 1 Ir; C to 2 Ir; O to 1 Ir", 0.49]], "structure_Å": "C1 0.00 0.00 2.21; H2 -0.78 -0.73 2.45; H3 0.06 0.85 2.90; C4 1.27 -0.50 1.71; O5 2.36 0.11 2.04; Ir(s) -0.13 0.58 0.11; Ir(s) 1.30 -1.80 0.11; Ir(s) 2.74 0.58 0.03"}, "run_times": ["a search for a fragment's poses with the learned potential PET-MAD (101 atoms): 190 s on 16 vCPUs (AMD EPYC).", "relaxations with a learned potential, and not DFT (101 atoms): 11 s on one shared H100.", "rev-vdW-DF2 relaxation of a slab, 4 runs (96 to 101 atoms): 58 to 107 s each on 16 vCPUs (AMD EPYC).", "rev-vdW-DF2 single point on a slab, with a search for lower electronic states, 4 runs (96 to 101 atoms): 30 to 457 s each on 16 vCPUs (AMD EPYC).", "r²SCAN+rVV10 single point on a slab, with a search for lower electronic states, 2 runs (96 to 101 atoms): 206 to 240 s each on 16 vCPUs (AMD EPYC).", "optB88-vdW single point on a slab, with a search for lower electronic states, 2 runs (96 to 101 atoms): 52 to 95 s each on 16 vCPUs (AMD EPYC).", "RPBE single point on a slab, with a search for lower electronic states, 2 runs (96 to 101 atoms): 39 to 55 s each on 16 vCPUs (AMD EPYC).", "rev-vdW-DF2 force constants of an adsorbate by finite differences in the DFT code (101 atoms): 695 s on 16 vCPUs (AMD EPYC)."]}